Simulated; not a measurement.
{"formula": "BaMgB2O5", "space_group": "P2_1/c", "property": "band gap", "method": {"name": "HSE06, without phonons or spin–orbit coupling, but for the values that name the coupling", "program": "dft"}, "notes": ["Coordinates of k are in the reciprocal axes of the conventional cell."], "structure": {"cell": {"a": 6.956, "b": 5.404, "c": 12.137, "beta": 103.75}, "sites": [["Ba", "4e", 0.1749, 0.1073, 0.1834], ["Mg", "4e", 0.3535, 0.5916, 0.3963], ["B", "4e", 0.2087, 0.0914, 0.4393], ["B", "4e", 0.369, 0.6386, 0.1202], ["O", "4e", 0.1528, 0.1811, 0.8947], ["O", "4e", 0.1655, 0.6203, 0.8785], ["O", "4e", 0.3192, 0.08, 0.5535], ["O", "4e", 0.3624, 0.6214, 0.2301], ["O", "4e", 0.4146, 0.6513, 0.5697]], "relaxed_in": "r²SCAN", "starting_structure": "a guess, made by putting other elements into another crystal's structure, and relaxing or resizing it with learned potentials"}, "values": {"band_gap_eV": 6.46, "gap_type": "direct", "valence_top_at": "Γ", "conduction_bottom_at": "Γ", "least_direct_gap_eV": 6.46, "band_gap_with_spin_orbit_eV": 6.46}, "ground_state": {"method": "r²SCAN", "program": "dft", "energy_above_hull_meV_per_atom": 0, "band_gap_eV": 5.35, "magnetic_order": "none"}, "notes_on_the_results": {"notes": ["The valence bands are as high at a point near k = (0.24, 0, −0.2), to within 0.01 eV.", "Spin–orbit coupling doesn't change the gap in r²SCAN on this structure, and so is taken not to change HSE06's."], "on_the_method": {"known_error": "In our tests on 19 crystals other than halides to which it gave over 6 eV, HSE06 missed the measured gap, mostly an edge of absorption, by 0.65 eV on average, and was usually too narrow."}}, "run_times": {"this_property": ["HSE06 single point with band energies (36 atoms, 12 k-points, bands at 7 k-points): 40 s on 16 vCPUs (AMD EPYC).", "r²SCAN+SOC single point with band energies (36 atoms, 24 k-points, with a search for the band edges over many further k-points): 34 s on 16 vCPUs (AMD EPYC).", "Together these used 20 vCPU-minutes.", "Of these, the runs added for a study of the band edges with spin–orbit coupling (methods run: r²SCAN+SOC) used 9.1 vCPU-minutes.", "A calculation may also rest on runs that weren't added for it."]}}